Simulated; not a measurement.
{"formula": "CaGe", "space_group": "Cmcm", "property": "electron–phonon coupling and superconductivity", "method": {"name": "Harmonic phonons and their coupling to the electrons by linear response in r²SCAN, without spin–orbit coupling, and then the isotropic Eliashberg equations, with an assumed μ* of 0.13, the conventional value (arXiv:cond-mat/9604124), which we take at the phonons' root mean square energy", "program": "dft", "known_error": "In our tests on 39 superconductors it gave 0.3 to 5.5 times the measured transition temperature, and typically 1.3 times, on 20 its λ was typically 1.5 times the value inferred from experiment, and a few metals that hardly superconduct, or don't, got transitions of up to 12 K."}, "notes": ["The mesh of phonons stands for a supercell 12 Å wide. The electrons' smearing of 0.4 eV, with which the phonons were calculated, can hide a weak charge-density wave. For the sums over the Fermi surface, the phonons and their coupling were interpolated onto a much denser mesh.", "A transition temperature of zero means that none was found down to 0.1 K."], "caution": "Some of these results are doubtful; see the notes after them.", "structure": {"cell": {"a": 4.559, "b": 10.782, "c": 4.006}, "sites": [["Ca", "4c", 0, 0.1362, 0.25], ["Ge", "4c", 0, 0.4243, 0.25]], "relaxed_in": "r²SCAN", "starting_structure": "a calculated one from the Materials Project"}, "values": {"electron_phonon_coupling_lambda": 0.27, "lambda_by_the_element_that_moves": {"Ca": 0.12, "Ge": 0.16}, "three_lowest_branches_share_of_lambda_percent": 33, "most_strongly_coupled_share_of_the_zone_that_gives_half_of_lambda_percent": 29, "superconducting_temperature_K": 0.0, "superconducting_temperature_at_other_mu_star_K": {"0.10": 0, "0.16": 0}, "superconducting_temperature_anisotropic_K": 0.0, "sommerfeld_coefficient_with_phonon_enhancement_mJ_per_K2_per_mol_of_formula_units": 1.9, "states_of_both_spins_at_fermi_level_per_eV_per_atom": 0.32, "plasma_energy_eV": 3.0, "root_mean_square_fermi_speed_1e6_m_per_s": 0.51, "coupling_weighted_logarithmic_mean_phonon_energy_meV": 16, "coupling_weighted_root_mean_square_phonon_energy_meV": 19, "lambda_times_mean_square_phonon_energy_meV2": 95, "phonon_energy_below_which_half_of_lambda_lies_meV": 18, "highest_phonon_energy_meV": 28}, "ground_state": {"method": "r²SCAN", "program": "dft", "energy_above_hull_meV_per_atom": 0, "magnetic_order": "none"}, "notes_on_the_results": {"notes": ["The density of states is averaged over much less than 0.1 eV, and a mean over that range differs from it.", "With an eighth of the points on the mesh for the Fermi surface, λ comes out 13% lower. That is usually mostly the coarser mesh's own error, and no error bar. The full mesh's density of states is within 3% of the converged one. The phonons' own mesh wasn't refined. The phonons were calculated directly at none of the wavevectors that would double the primitive cell, so an instability there could be missed."]}, "run_times": {"this_property": ["r²SCAN single point (4 atoms, 90 k-points): 3 s on 4 vCPUs (Intel Xeon Platinum 8488C).", "r²SCAN relaxation (4 atoms, 420 k-points, 2 steps): 5 s on 4 vCPUs (Intel Xeon 6975P-C).", "r²SCAN relaxation (4 atoms, 2,400 k-points, 2 steps): 7 s on 16 vCPUs (AMD EPYC).", "r²SCAN DFPT electron–phonon coupling with its ground state, Boltzmann resistivity and Eliashberg equations (4 atoms, 9×9×9 k-mesh, 3×3×3 q-mesh, 20×20×20 fine k- and q-mesh): 15 min on 60 vCPUs (AMD EPYC).", "Together these used 15 vCPU-hours."]}}